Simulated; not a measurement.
{"formula": "CuGaTeS", "space_group": "I2_12_12_1", "property": "large polarons", "method": {"name": "r²SCAN, by Fröhlich's model and Feynman's solution of it, from the band masses, the Born charges and the vibrations at Γ", "program": "dft", "known_error": "In our tests on six simple semiconductors and halides, the electrons' coupling lay within 20% of the value that follows from measurements in five (listed by Devreese, arXiv:cond-mat/0004497) and was half of it in CuCl (whose measured phonon we took from memory), and holes, edges of d or f bands and compounds of Pb, Bi or Po weren't tested."}, "notes": ["Spin–orbit coupling is left out. Where an edge is made of the levels of Te, other than s levels, it can change that carrier's mass severalfold, and the other values change with the mass.", "Masses are in electron masses, at the polar phonons' energy from each band edge, and α is the Fröhlich coupling. The model leaves out short-range forces, which can trap a carrier whatever its α.", "The remaining notes are on the crystal's structure and ground state.", "r²SCAN puts Cu's and Ag's filled d levels too high, so such a compound's gap is typically 0.6 to 1.1 eV too narrow, and can close."], "caution": "Some of these results are doubtful; see the notes after them.", "structure": {"cell": {"a": 5.652, "b": 5.713, "c": 11.261}, "sites": [["Cu", "4c", 0, 0.25, 0.0992], ["Ga", "4c", 0, 0.25, 0.6142], ["Te", "4a", 0.2303, 0, 0.25], ["S", "4b", 0.25, 0.5079, 0]], "relaxed_in": "r²SCAN", "starting_structure": "a calculated one from the Open Quantum Materials Database"}, "values": {"electron_frohlich_coupling": 0.152, "electron_polaron_binding_meV": 5.0, "electron_polaron_mass_m_e": 0.13, "hole_frohlich_coupling": 0.277, "hole_polaron_binding_meV": 9.0, "hole_polaron_mass_m_e": 0.48, "mean_longitudinal_polar_phonon_meV": 33}, "ground_state": {"method": "r²SCAN", "program": "dft", "energy_above_hull_meV_per_atom": 66, "magnetic_order": "none"}, "notes_on_the_results": {"notes": ["ε∞ is 9.77 and ε₀ is 12.3, and 1/ε∞ − 1/ε₀, as a mean over directions, is 0.0210. The longitudinal polar modes that screen most lie between 24 and 40 meV.", "Electrons, at Γ: the conductivity mass is 0.13, and α uses ⟨√m⟩² = 0.12. Summed over the polar modes, α is 0.15, and with a mean phonon of 33 meV the length √(ħ/2mω) is 30.8 Å. The polaron is bound by 5.0 meV, and its mass is 0.13.", "Holes, at Γ: the conductivity mass is 0.45, and α uses ⟨√m⟩² = 0.41. Summed over the polar modes, α is 0.28, and with a mean phonon of 32 meV the length √(ħ/2mω) is 17.0 Å. The polaron is bound by 9.0 meV, and its mass is 0.48. With the band's anisotropy, the coupling adds to the polaron's mass, to first order, as α = 0.33 would in a round band. By direction and band, the masses run from about 0.11 to 0.63 or more, so one mass stands for them only roughly.", "Each band within 0.12 eV of an edge is calculated out to 0.4 Å⁻¹ from it, and interpolated smoothly between the calculated directions. The conductivity mass is from the carriers' mean squared speed in those bands, by Boltzmann's weights. Their kT is set to two fifths of the phonons' energy, so that a parabolic band's current would be carried at that energy.", "For the coupling and the range of masses, a band is taken as a parabola in each direction, which understates α and the polaron's mass where it flattens further out. Where it doesn't reach the phonons' energy, the parabola is fitted where it comes nearest to that, and is rough. In the coupling, a split-off band counts by its Boltzmann factor at 300 K, or is left out if it's over 0.04 eV away and flat in some direction. A polaron's mass is the conductivity mass times the factor that Feynman's whole solution gives for the ellipsoid that best fits its band.", "With so narrow a calculated gap, ε∞ and a light band's mass can be far off, and the polarons' values with them."]}, "run_times": {"this_property": ["r²SCAN DFPT Γ-point phonons, permittivity and Born charges with their ground state (8 atoms, 200 k-points, further k-points of its own for the field's response): 83 s on 16 vCPUs (AMD EPYC).", "r²SCAN single point with band energies (8 atoms, 128 k-points, bands at 56 k-points): 19 s on 4 vCPUs (AMD EPYC).", "Together these used 23 vCPU-minutes."]}}